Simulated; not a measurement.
{"formula": "Sr2WO5", "space_group": "C2/c", "property": "elastic stiffness", "method": {"name": "r²SCAN, from the stresses under strains of about 1% with the atoms relaxed, at 0 K", "program": "dft", "known_error": "In our tests of r²SCAN on semiconductors and insulators without moments, the bulk modulus was typically 6% from the measured one (167 crystals), and the shear modulus 4%, mostly too high (57)."}, "notes": ["The constants are the independent ones, in Voigt's notation, with x along a and y in the plane of a and b.", "The first three moduli are a polycrystal's, as Hill's means of Reuss's and Voigt's bounds, and they give the sound speeds and the Debye temperature. The hydrostatic bulk modulus is a single crystal's, in the limit of zero pressure. The minimum conductivity is Cahill's estimate of what vibrations alone would carry in the same solid fully disordered, at high temperature, and isn't the crystal's.", "An elastically stable crystal can still have unstable vibrations.", "The values leave out spin–orbit coupling.", "The remaining notes are on the crystal's structure and ground state.", "The gap in r²SCAN is typically 20 to 30% too narrow, by our tests."], "caution": "The crystal's structure or ground state is in some doubt; see the notes after the results.", "values": {"bulk_modulus_GPa": 95.9, "shear_modulus_GPa": 55.8, "young_modulus_GPa": 140, "poisson_ratio": 0.26, "elastically_stable": true, "elastic_constants_GPa": {"C11": 177, "C12": 36.2, "C13": 71.6, "C22": 154, "C23": 52.4, "C33": 238, "C44": 84.4, "C55": 56.5, "C66": 33.0, "C15": 8.7, "C25": -3.2, "C35": -29.0, "C46": -20.5}, "density_g_per_cm3": 6.22, "hydrostatic_bulk_modulus_GPa": 92.9, "bulk_modulus_bounds_GPa": [92.9, 98.8], "shear_modulus_bounds_GPa": [49.5, 62.0], "universal_anisotropy_index": 1.3, "bulk_over_shear_modulus": 1.72, "young_moduli_along_x_y_z_GPa": [147, 140, 182], "linear_compressibilities_along_x_y_z_per_TPa": [3.76, 4.92, 2.09], "longitudinal_sound_speed_km_per_s": 5.23, "transverse_sound_speed_km_per_s": 2.99, "mean_sound_speed_km_per_s": 3.33, "debye_temperature_K": 405, "minimum_lattice_thermal_conductivity_W_per_m_K": 1.0}, "structure": {"cell": {"a": 11.365, "b": 5.675, "c": 7.717, "beta": 109.68}, "sites": [["Sr", "8f", 0.172, 0.474, 0.3356], ["W", "4a", 0, 0, 0], ["O", "4e", 0, 0.0697, 0.25], ["O", "8f", 0.1267, 0.2361, 0.5881], ["O", "8f", 0.129, 0.2256, 0.0394]], "relaxed_in": "r²SCAN", "starting_structure": "a calculated one from the Alexandria database"}, "ground_state": {"method": "r²SCAN", "program": "dft", "energy_above_hull_meV_per_atom": 64, "magnetic_order": "none"}, "notes_on_the_results": {"notes": ["The remaining notes are on the crystal's structure and ground state.", "The crystal lies 64 meV per atom above another structure of this formula, one from our own calculations in space group C2/m.", "Another structure of this formula, one from the Materials Project in space group Pnma, lies 51 meV per atom below the crystal."]}, "run_times": {"this_property": ["r²SCAN relaxation in a fixed cell for the elastic constants, 9 runs (16 atoms, 100 k-points): from 7 s (1 step) to 22 s (5 steps) on 16 vCPUs (AMD EPYC), summing to 2.2 min."]}}